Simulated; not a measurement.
{"formula": "CaCu2As2", "space_group": "I4/mmm", "property": "relaxed structure and formation energy", "method": {"name": "r²SCAN", "program": "dft", "known_error": "On compounds other than oxides and halides in our tests, it missed measured formation enthalpies by 0.06 eV per atom and volumes by 1.6% on average. Its competing phases and elements may have used any of our builds. Put on one zero, their energies agreed within 0.13 meV per atom in nine of ten, but about one magnetic run in fifty ended in another state."}, "notes": ["A learned potential took the relaxation's first steps, and DFT finished it. No distortion of lower symmetry was looked for, except any that an order of spins or orbitals brings, so the crystal may be unstable against one.", "The hull is built from a list of measured and predicted phases of these elements, in the same method. Most of those were relaxed by a learned potential and then loosely by DFT, which in a few left the potential's cell as it was.", "In our tests the cohesive energies of 22 transition metals missed by 0.4 eV per atom on average, and a compound carries its elements' errors in proportion.", "The states at the Fermi level are averaged over about 0.1 eV.", "The formation energy is relative to fcc Ca, fcc Cu and black As (not its usual form).", "The relaxed crystal is itself among the listed phases, one from the Materials Project."], "structure": {"cell": {"a": 4.08, "c": 10.71}, "sites": [["Ca", "2a", 0, 0, 0], ["Cu", "4d", 0, 0.5, 0.25], ["As", "4e", 0, 0, 0.3761]], "relaxed_in": "r²SCAN", "before_relaxation": {"source": "a calculated one from the Materials Project", "space_group": "I4/mmm", "cell": {"a": 4.07, "c": 10.755}, "sites": [["Ca", "2a", 0, 0, 0], ["Cu", "4d", 0, 0.5, 0.25], ["As", "4e", 0, 0, 0.376]]}}, "values": {"formation_energy_eV_per_atom": -0.558, "energy_above_hull_meV_per_atom": 28, "cohesive_energy_eV_per_atom": 3.68, "band_gap_eV": 0.0, "states_at_fermi_level_per_eV_per_atom": 0.34, "unenhanced_sommerfeld_coefficient_mJ_per_K2_per_mol_of_atoms": 0.8, "density_g_per_cm3": 5.91, "volume_Å3_per_atom": 17.83, "magnetic_order": "none", "dimensions_of_bonding": 3, "is_polar": false, "nearest_neighbours_Å": {"Cu–As": 2.45, "Ca–As": 3.18}, "neighbours": {"Ca": "8 As at 3.18 Å", "Cu": "4 As at 2.45 Å and 4 Cu at 2.88 Å [CuAs₄ tetrahedron]", "As": "4 Cu at 2.45 Å, 1 As at 2.65 Å and 4 Ca at 3.18 Å"}, "shortest_distances_of_other_pairs_Å": {"Ca–Cu": 3.37}, "lowest_mixture_of_other_formulas": [{"formula": "Ca2Cu3As4", "space_group": "C222", "share_of_atoms": 0.72, "formation_energy_eV_per_atom": -0.649, "structure_is_from": "our own calculations"}, {"formula": "CaCu4As2", "space_group": "P4_2/mnm", "share_of_atoms": 0.28, "formation_energy_eV_per_atom": -0.422, "structure_is_by_analogy": true}], "energy_above_that_mixture_meV_per_atom": 28}, "notes_on_the_results": {"notes": ["Through its 8 As, Ca shares faces with 4 Ca, edges with 4 Ca and 8 Cu, and corners with 16 Cu. Through its 4 As, Cu shares edges with 4 Ca and 4 Cu, and corners with 8 Ca and 4 Cu (Cu–As–Cu 113°).", "Another structure of this formula, one from Alexandria in space group P4/nmm, lies 18 meV per atom below the crystal. That structure has a formation energy of −0.576 eV per atom and 17.6 Å³ per atom, and is listed with 10 atoms in its primitive cell. On its own mesh of k-points, that structure's gap is zero in r²SCAN.", "No lower state came from starting with parallel spins."]}, "run_times": {"relaxation_and_ground_state": ["r²SCAN single point, 5 runs (5 atoms): from 4 s (400 k-points, light settings) to 9 s (972 k-points) on 4 vCPUs, summing to 35 s.", "r²SCAN relaxation, 2 runs (5 atoms, 5 steps): 17 s (972 k-points) and 24 s (512 k-points) on 4 vCPUs (Intel Xeon).", "r²SCAN single point with band energies (5 atoms, 512 k-points, bands at 210 k-points): 14 s on 4 vCPUs (Intel Xeon 6975P-C).", "Together these used 6.0 vCPU-minutes."]}}